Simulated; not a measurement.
{"property": "hyperfine couplings of a paramagnetic defect, as ESR and ENDOR would see them", "host": "β-Si₃N₄", "formula": "Si3N4", "defect": "an interstitial O next to an interstitial O", "symbol": "O_i–O_i", "charge": -1, "spin_S": "1/2", "method": "Every coupling is calculated by DFT, and not measured, in the plane-wave PAW program VASP 6.6.1 (a patched build), with the tensors as in Szász, Hornos, Marsman and Gali (Phys. Rev. B 88, 075202). Each is under its method's name: the screened hybrid HSE06; DD-PBE0, an unscreened hybrid with a share of 1/ε∞ = 0.248 of exact exchange (with ε∞ from r²SCAN in our DFT code); the meta-GGA r²SCAN; or the GGA PBEsol. With less exact exchange a trapped carrier tends to spread further. The cell has 168 sites, on r²SCAN's lattice from our DFT code, with the Γ point alone, a cutoff of 400 eV and the PAW files N, O and Si_GW. The starting structure and the spin came from an earlier search over sites, shapes and spins, in r²SCAN and HSE06 in our DFT code. HSE06 relaxed it at that spin, aiming at forces under 0.05 eV/Å. Each method was then made self-consistent at that one structure and spin, from HSE06's orbitals. The contact term includes VASP's perturbative term for the core's polarisation at N and O, which VASP finds with a GGA's potential in every method. It leaves out the frozen core's polarisation at Si. The calculation is scalar-relativistic, with no spin–orbit coupling, and so has no g shift and no orbital term. It has no vibrations either. Nuclear spins, moments and abundances are from EasySpin's table, after Stone (IAEA INDC(NDS)-0658 and 0650).", "lab_check": "For nuclei other than transition-metal guests' own, the method passed its check against 73 measured couplings of 45 centres: HSE06's median error in a coupling's size was 7%, with 65 within 30%. DD-PBE0's was 7%, r²SCAN's 10% and PBEsol's 19%. HSE06's median error in 16 measured quadrupole couplings' sizes was 8%, and 58 of 71 centres had the point group of their source's model. Signs weren't checked, and many of the measured values were read from abstracts or from others' tables. Another 8 measured centres have no finished calculation.", "known_error": "In tests in HSE06 on a few centres, the largest coupling of the atom with the most spin changed by up to 7% in a cell twice as large (5 centres, in SiC, AlN, Si₃N₄ and HfO₂), by up to 3% with a higher cutoff and finer grids (9 centres), and by under 1% when relaxed further (10). In the first two of those tests, weaker couplings changed by up to 11% and 6%. All of those were at the Γ point. For five more centres in smaller cells of InGaZnO₄, In₂O₃ and ZnO, three of them at a mean-value point, the higher cutoff and finer grids changed none by over 4%. In narrower gaps the spin reaches further, and the errors are larger: for Se⁺ in Si, in PBEsol, 512 sites on a mesh changed the nearest Si's coupling by about 20%, and a weaker one by over a factor of two. Each PAW file was tested on a few small radicals or free ions, against all-electron X2C in PySCF in the same functional, with the coupling's operator by our own code. Each isotope below has VASP's error in a for the worst test with s-like spin, and for the worst with pure p or d spin, whose a comes from polarisation alone, where there was such a test. Those errors are percentages of the all-electron HSE06 value, and a positive one lies on the side away from zero. With p or d spin, much of r²SCAN's and PBEsol's difference from HSE06 in a is this error in the core's treatment, so b and the atoms' spins compare the functionals more fairly. The field gradients weren't tested in that way. Quadrupole couplings of B, Zn, Ga, Ge and In may be somewhat off. Searching 61 defects again, with three times the random moves, found a lower state at 7 of their 183 stable charges (4%).", "definitions": "Couplings are for H = S·A·I, with the state's whole spin S, and include the sign of the isotope's magnetic moment. The isotropic part a is the contact term. The axial part b is half of the dipolar principal value of largest size, so an axial tensor has a + 2b along its axis and a − b across it. At g = 2, 28.0 MHz splits a line by 1 mT. Vzz is the electric field gradient's principal value of largest size, and η is |Vxx − Vyy|/|Vzz|. In the methods other than HSE06, b and Vzz are from the principal values whose axes lie nearest to HSE06's. An atom's spin is the net spin, in electrons, of all the space that is nearer to it than to any other atom, so a vacancy's is shared among its neighbours. The parts by angular momentum are those within its PAW sphere, which misses much of a diffuse orbital and can take in some of a neighbour's. Places are in Å from the defect's middle. They and the axes are in the Cartesian frame of the primitive cell below. A small v is a vacancy.", "structure_in_HSE06": {"in_words": "One N lies between the sites, with 1 N at 1.36 Å and 2 Si at 1.71 to 2.14 Å. One O lies 0.99 Å from a 3-fold site of N, with 2 Si at 1.64 to 1.69 Å. One O lies between the sites, with 2 Si at 1.59 to 1.79 Å. Of the host's other atoms, these have drawn apart: Si–N from 1.73 to 2.70 Å.", "atoms_as_element_x_y_z_spin": ["N -0.73 -1.14 -0.50 0.68", "O 0.88 -0.30 0.82 0.08", "O -0.15 1.44 -0.33 0.00", "N -0.83 -2.35 -1.11 0.08", "Si -0.64 0.34 -1.36 0.00", "Si -0.56 -0.60 1.57 -0.01", "Si 1.54 1.10 0.17 0.00", "N 3.04 0.06 0.09 0.00", "N 1.91 2.06 -1.36 0.00", "N -2.33 0.39 -1.40 0.07", "Si 2.77 -1.64 0.19 0.00", "N 0.15 0.03 3.12 0.00"]}, "spin_on_all_atoms_by_element": {"HSE06": {"N": 0.88, "O": 0.08, "Si": 0.04}, "DD-PBE0": {"N": 0.88, "O": 0.08, "Si": 0.04}, "r²SCAN": {"N": 0.88, "O": 0.08, "Si": 0.04}, "PBEsol": {"N": 0.85, "O": 0.1, "Si": 0.06}}, "isotopes": {"¹⁴N": {"I": "1", "γ/2π_MHz/T": 3.078, "Q_barn": 0.02044, "natural_abundance_percent": 99.632, "tests_on_radicals": {"with s-like spin": {"all_electron_a_in_HSE06_MHz": 127, "VASP's_error_percent": {"HSE06": 2, "r²SCAN": 13, "PBEsol": 5}}, "with pure p spin": {"all_electron_a_in_HSE06_MHz": 26.2, "VASP's_error_percent": {"HSE06": 6, "r²SCAN": 67, "PBEsol": 22}}, "VASP's_error_in_b_in_HSE06_percent": 3}}, "¹⁷O": {"I": "5/2", "γ/2π_MHz/T": -5.774, "Q_barn": -0.0256, "natural_abundance_percent": 0.038, "tests_on_radicals": {"with s-like spin": {"all_electron_a_in_HSE06_MHz": -275, "VASP's_error_percent": {"HSE06": 3, "r²SCAN": 15, "PBEsol": 6}}, "with pure p spin": {"all_electron_a_in_HSE06_MHz": -58.8, "VASP's_error_percent": {"HSE06": 5, "r²SCAN": 69, "PBEsol": 19}}, "VASP's_error_in_b_in_HSE06_percent": 2}}, "²⁹Si": {"I": "1/2", "γ/2π_MHz/T": -8.465, "natural_abundance_percent": 4.6832, "tests_on_radicals": {"with s-like spin": {"all_electron_a_in_HSE06_MHz": -416, "VASP's_error_percent": {"HSE06": 1, "r²SCAN": -5, "PBEsol": 2}}, "with pure p spin": {"all_electron_a_in_HSE06_MHz": -145, "VASP's_error_percent": {"HSE06": 3, "r²SCAN": -15, "PBEsol": 8}}, "VASP's_error_in_b_in_HSE06_percent": -1}}}, "about_the_shells": "No symmetry was imposed on the runs. The approximate point group has those of the crystal's operations that keep the nearby atoms within 0.07 Å (0.2 Å in a flexible network, if its bonds match), and the main spins and their couplings within 15%, in HSE06 or on a mesh if one was run. Spins and tensors are averaged over it, since the supercell and its k-point often have less symmetry than the defect. Where they split like nuclei by more than that, the group found is too low. A shell is the nuclei of one element that lie about as far from the defect's middle and whose principal values match within about 5% of the largest, by symmetry or by chance. Its values are their mean, and its place, neighbours and axis are those of one of them. Only the defect's own atoms, those with the most spin and the most strongly coupled are given, and none that lies nearly as close to the defect's image in the next cell. The values are for one frozen structure, whose spin can be gathered on fewer atoms than ESR finds. A real centre that hops or tunnels between like distortions shows their average, and one on another of the host's sites may differ.", "approximate_point_group": "C1", "shells": [{"nucleus": "¹⁴N", "count": 1, "role": "the defect's own and the one with the most spin in HSE06", "place_Å": "-0.73 -1.14 -0.50", "neighbours": "1 N at 1.36 Å and 2 Si at 1.71 to 2.14 Å", "spin_on_each_atom": {"HSE06": 0.684, "DD-PBE0": 0.685, "r²SCAN": 0.669, "PBEsol": 0.582}, "spin_in_its_sphere_in_HSE06": {"s": 0.024, "p": 0.498}, "isotropic_a_MHz": {"HSE06": 43.8, "DD-PBE0": 43.2, "r²SCAN": 64.4, "PBEsol": 30.5}, "core's_part_of_a_in_HSE06_MHz": -38.6, "axial_b_MHz": {"HSE06": 38.4, "DD-PBE0": 38.4, "r²SCAN": 38.3, "PBEsol": 32.5}, "principal_values_in_HSE06_MHz": [120, 6.52, 4.24], "axis_of_b_in_HSE06": "0.91 -0.19 0.38", "quadrupole_coupling_eQVzz/h_MHz": {"HSE06": -4.64, "DD-PBE0": -4.65, "r²SCAN": -4.59, "PBEsol": -4.15}, "η_in_HSE06": 0.4}, {"nucleus": "¹⁷O", "count": 1, "role": "the defect's own", "place_Å": "0.88 -0.30 0.82", "from_the_nearest_atom_with_the_most_spin_Å": 2.24, "neighbours": "2 Si at 1.64 to 1.69 Å", "spin_on_each_atom": {"HSE06": 0.082, "DD-PBE0": 0.082, "r²SCAN": 0.088, "PBEsol": 0.1}, "spin_in_its_sphere_in_HSE06": {"s": 0.004, "p": 0.071}, "isotropic_a_MHz": {"HSE06": -32.0, "DD-PBE0": -31.9, "r²SCAN": -34.0, "PBEsol": -25.1}, "core's_part_of_a_in_HSE06_MHz": 12.0, "axial_b_MHz": {"HSE06": -15.2, "DD-PBE0": -15.1, "r²SCAN": -16.1, "PBEsol": -17.1}, "principal_values_in_HSE06_MHz": [-62.3, -17.0, -16.7], "axis_of_b_in_HSE06": "0.55 0.41 0.73", "quadrupole_coupling_eQVzz/h_MHz": {"HSE06": -4.26, "DD-PBE0": -4.27, "r²SCAN": -4.11, "PBEsol": -3.78}, "η_in_HSE06": 0.49}, {"nucleus": "¹⁷O", "count": 1, "role": "the defect's own", "place_Å": "-0.15 1.44 -0.33", "from_the_nearest_atom_with_the_most_spin_Å": 2.64, "neighbours": "2 Si at 1.59 to 1.79 Å", "spin_on_each_atom": {"HSE06": -0.004, "DD-PBE0": -0.004, "r²SCAN": -0.005, "PBEsol": -0.003}, "spin_in_its_sphere_in_HSE06": {"p": -0.003}, "isotropic_a_MHz": {"HSE06": 0.75, "DD-PBE0": 0.75, "r²SCAN": 0.97, "PBEsol": 0.07}, "core's_part_of_a_in_HSE06_MHz": -0.59, "axial_b_MHz": {"HSE06": 0.21, "DD-PBE0": 0.21, "r²SCAN": 0.28, "PBEsol": 0.22}, "principal_values_in_HSE06_MHz": [1.17, 0.66, 0.42], "axis_of_b_in_HSE06": "-0.49 0.87 0.08", "quadrupole_coupling_eQVzz/h_MHz": {"HSE06": 4.43, "DD-PBE0": 4.42, "r²SCAN": 4.36, "PBEsol": 4.09}, "η_in_HSE06": 0.51}, {"nucleus": "²⁹Si", "count": 1, "place_Å": "-2.45 -2.94 -1.25", "from_the_nearest_atom_with_the_most_spin_Å": 2.61, "neighbours": "4 N at 1.72 to 1.74 Å", "spin_on_each_atom": {"HSE06": 0.022, "DD-PBE0": 0.022, "r²SCAN": 0.023, "PBEsol": 0.024}, "spin_in_its_sphere_in_HSE06": {"s": 0.006, "p": 0.012, "d": 0.004}, "isotropic_a_MHz": {"HSE06": -54.6, "DD-PBE0": -54.8, "r²SCAN": -57.8, "PBEsol": -52.0}, "axial_b_MHz": {"HSE06": -5.02, "DD-PBE0": -5.03, "r²SCAN": -5.04, "PBEsol": -4.72}, "principal_values_in_HSE06_MHz": [-64.7, -50.1, -49.1], "axis_of_b_in_HSE06": "0.90 0.42 -0.15"}, {"nucleus": "²⁹Si", "count": 1, "place_Å": "0.64 -3.27 -1.26", "from_the_nearest_atom_with_the_most_spin_Å": 2.65, "neighbours": "4 N at 1.72 to 1.75 Å", "spin_on_each_atom": {"HSE06": 0.017, "DD-PBE0": 0.017, "r²SCAN": 0.018, "PBEsol": 0.017}, "spin_in_its_sphere_in_HSE06": {"s": 0.006, "p": 0.011, "d": 0.003}, "isotropic_a_MHz": {"HSE06": -54.4, "DD-PBE0": -54.7, "r²SCAN": -56.7, "PBEsol": -50.5}, "axial_b_MHz": {"HSE06": -4.79, "DD-PBE0": -4.81, "r²SCAN": -4.71, "PBEsol": -4.37}, "principal_values_in_HSE06_MHz": [-64.0, -50.0, -49.3], "axis_of_b_in_HSE06": "0.81 -0.56 -0.17"}, {"nucleus": "¹⁴N", "count": 1, "place_Å": "-2.33 0.39 -1.40", "from_the_nearest_atom_with_the_most_spin_Å": 2.39, "neighbours": "3 Si at 1.68 to 1.73 Å", "spin_on_each_atom": {"HSE06": 0.066, "DD-PBE0": 0.066, "r²SCAN": 0.07, "PBEsol": 0.075}, "spin_in_its_sphere_in_HSE06": {"s": 0.007, "p": 0.046}, "isotropic_a_MHz": {"HSE06": 18.9, "DD-PBE0": 18.9, "r²SCAN": 20.1, "PBEsol": 17.0}, "core's_part_of_a_in_HSE06_MHz": -3.29, "axial_b_MHz": {"HSE06": 3.73, "DD-PBE0": 3.71, "r²SCAN": 3.98, "PBEsol": 3.96}, "principal_values_in_HSE06_MHz": [26.4, 15.2, 15.1], "axis_of_b_in_HSE06": "-0.46 0.85 -0.24", "quadrupole_coupling_eQVzz/h_MHz": {"HSE06": -1.84, "DD-PBE0": -1.84, "r²SCAN": -1.76, "PBEsol": -1.63}, "η_in_HSE06": 0.7}, {"nucleus": "²⁹Si", "count": 1, "place_Å": "-0.64 0.34 -1.36", "from_the_nearest_atom_with_the_most_spin_Å": 1.71, "neighbours": "1 O at 1.59 Å and 3 N at 1.69 to 1.71 Å", "spin_on_each_atom": {"HSE06": -0.001, "DD-PBE0": -0.001, "r²SCAN": -0.003, "PBEsol": 0.003}, "spin_in_its_sphere_in_HSE06": {"s": -0.003, "p": -0.004, "d": 0.006}, "isotropic_a_MHz": {"HSE06": 22.7, "DD-PBE0": 22.6, "r²SCAN": 22.2, "PBEsol": 12.9}, "axial_b_MHz": {"HSE06": -1.92, "DD-PBE0": -1.93, "r²SCAN": -1.75, "PBEsol": -2.16}, "principal_values_in_HSE06_MHz": [25.5, 23.8, 18.9], "axis_of_b_in_HSE06": "0.38 0.80 -0.47"}, {"nucleus": "¹⁴N", "count": 1, "place_Å": "-0.83 -2.35 -1.11", "from_the_nearest_atom_with_the_most_spin_Å": 1.36, "neighbours": "1 N at 1.36 Å and 2 Si at 1.73 to 1.75 Å", "spin_on_each_atom": {"HSE06": 0.084, "DD-PBE0": 0.084, "r²SCAN": 0.082, "PBEsol": 0.104}, "spin_in_its_sphere_in_HSE06": {"p": 0.045}, "isotropic_a_MHz": {"HSE06": -3.09, "DD-PBE0": -3.17, "r²SCAN": 0.82, "PBEsol": -2.72}, "core's_part_of_a_in_HSE06_MHz": -3.95, "axial_b_MHz": {"HSE06": 4.87, "DD-PBE0": 4.85, "r²SCAN": 4.74, "PBEsol": 5.41}, "principal_values_in_HSE06_MHz": [-8.19, -7.72, 6.64], "axis_of_b_in_HSE06": "0.68 -0.22 0.70", "quadrupole_coupling_eQVzz/h_MHz": {"HSE06": -4.71, "DD-PBE0": -4.72, "r²SCAN": -4.7, "PBEsol": -4.23}, "η_in_HSE06": 0.91}], "agreement_between_methods": {"about": "Each is against HSE06. The overlap is 1 − Σ|s − s′|/Σ(|s| + |s′|) over all atoms, and is 1 where their spins are the same. The counts and the mean are over the shells above that have a principal value of 5 MHz or more in HSE06, and the mean is of the changes' sizes, in the principal value whose axis lies nearest to that of HSE06's largest. DD-PBE0 has nearly HSE06's share of exact exchange in this host, so their agreement is little test.", "DD-PBE0": {"overlap_of_the_atoms'_spins": 1.0, "shells_with_the_same_sign_of_a": "7 of 7", "same_strongest_shell": true, "mean_change_in_the_largest_principal_value_percent": 0}, "r²SCAN": {"overlap_of_the_atoms'_spins": 0.98, "shells_with_the_same_sign_of_a": "6 of 7", "same_strongest_shell": true, "mean_change_in_the_largest_principal_value_percent": 13}, "PBEsol": {"overlap_of_the_atoms'_spins": 0.9, "shells_with_the_same_sign_of_a": "7 of 7", "same_strongest_shell": true, "mean_change_in_the_largest_principal_value_percent": 12}}, "host_crystal": {"space_group": "P6_3/m", "primitive_cell_Å": ["0.0000 0.0000 -2.9061", "3.8027 -6.5865 0.0000", "-7.6055 0.0000 0.0000"], "supercell_matrix": [[0, 2, 1], [0, 1, -1], [-4, -1, 0]], "nearest_image_Å": 13.2}, "run_times": ["a rough start in PBEsol or PBEsol+U, an HSE06 relaxation, and the couplings in HSE06 and then in the three other methods, in VASP (170 atoms): 5,037 s on 16 vCPUs (Intel Xeon)."]}